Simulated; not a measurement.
{"formula": "YRuAl11", "space_group": "C2/m", "property": "electric field gradients and quadrupole couplings", "method": {"name": "r²SCAN", "program": "dft", "known_error": "In our tests on 74 crystals, 83 quadrupole couplings of various elements lay typically 10% from the measured ones, and within 25% four times in five, though small ones can be far off."}, "notes": ["The gradients are for atoms at rest. Vzz is the tensor's principal value of largest size. A coupling is the size of eQVzz/h, for the isotope's tabulated quadrupole moment Q (Stone, IAEA, INDC(NDS)-0833, 2021). A site's number counts its element's sites in the structure's order."], "caution": "Some of these results are doubtful; see the notes after them.", "values": {"sites": {"Y": {"Vzz_1e21_V_per_m2": -1.73, "asymmetry": 0.79}, "Ru": {"Vzz_1e21_V_per_m2": -1.71, "asymmetry": 0.79, "isotope": "101Ru", "quadrupole_coupling_size_MHz": 19.0, "highest_NQR_line_MHz": 5.21}, "Al1": {"Vzz_1e21_V_per_m2": -2.71, "asymmetry": 0.47, "Vzz_axis": "towards a neighbouring Ru", "isotope": "27Al", "quadrupole_coupling_size_MHz": 9.59, "highest_NQR_line_MHz": 2.76}, "Al2": {"Vzz_1e21_V_per_m2": 1.13, "asymmetry": 0.48, "Vzz_axis": "at 78° to its shortest bond (to Al)", "isotope": "27Al", "quadrupole_coupling_size_MHz": 4.0, "highest_NQR_line_MHz": 1.15}, "Al3": {"Vzz_1e21_V_per_m2": 2.08, "asymmetry": 0.8, "Vzz_axis": "at 85° to its shortest bond (to Ru)", "isotope": "27Al", "quadrupole_coupling_size_MHz": 7.37, "highest_NQR_line_MHz": 2.01}, "Al4": {"Vzz_1e21_V_per_m2": -1.69, "asymmetry": 0.71, "Vzz_axis": "at 43° to its shortest bond (to Al)", "isotope": "27Al", "quadrupole_coupling_size_MHz": 5.98, "highest_NQR_line_MHz": 1.66}}}, "structure": {"cell": {"a": 5.189, "b": 12.604, "c": 7.042, "beta": 110.63}, "sites": [["Y", "2a", 0, 0, 0], ["Ru", "2d", 0, 0.5, 0.5], ["Al", "2c", 0, 0, 0.5], ["Al", "4e", 0.25, 0.25, 0], ["Al", "8j", 0.1077, 0.3916, 0.225], ["Al", "8j", 0.1869, 0.1736, 0.3591]], "relaxed_in": "r²SCAN", "starting_structure": "a calculated one from the Alexandria database"}, "ground_state": {"method": "r²SCAN", "program": "dft", "energy_above_hull_meV_per_atom": 62, "magnetic_order": "none"}, "notes_on_the_results": {"notes": ["By Löwdin's projections, Al1's p orbital along the axis of Vzz holds 0.80 electrons, and the two across it 0.71 each on average; Al3's p orbital along the axis of Vzz holds 0.68 electrons, and the two across it 0.75 each on average; Al4's p orbital along the axis of Vzz holds 0.75 electrons, and the two across it 0.66 each on average. These counts move charge from anions to cations, so they compare only between sites with like neighbours, and to about 0.03 electron. In our tests an imbalance of under 0.2 electron followed the gradient poorly.", "At Y and Ru, a coarser mesh of k-points may change the gradient by up to a quarter, or by 0.04 × 10²¹ V/m² where it is small.", "Where the asymmetry is near 1, Vzz's sign and axis say little."]}, "run_times": {"this_property": ["r²SCAN single point with electric field gradients, 2 runs (13 atoms): 8 s (450 k-points) and 14 s (900 k-points) on 16 vCPUs (AMD EPYC).", "r²SCAN single point (13 atoms, 450 k-points): 13 s on 16 vCPUs (AMD EPYC).", "Together these used 9.3 vCPU-minutes."]}}